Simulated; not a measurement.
{"formula": "LiCoC4O4", "space_group": "P-43m", "property": "lattice thermal conductivity", "of": {"temperature_K": 600}, "method": {"name": "the phonons' Boltzmann equation with three-phonon, four-phonon and isotope scattering, and wave-like tunnelling between branches, on forces from r²SCAN", "program": "The DFT code, phono3py 4.13 and FourPhonon 1.3, with our own scripts for the force constants", "known_error": "In our tests near 300 K, some in PBEsol, crystals that were too anharmonic for this method or had imaginary modes came out at 0.3 to 4 times the measured value."}, "notes": ["The crystal is taken as perfectly ordered, and any mixing of its elements on one kind of site, as in a solid solution, would usually lower the conductivity, and greatly if their masses differ widely.", "Wavevectors q are in the reciprocal axes of the conventional cell.", "The remaining notes are on the crystal's structure and ground state.", "The gap in r²SCAN is typically 20 to 30% too narrow, by our tests."], "caution": "Some of these results are doubtful; see the notes after them.", "values": {"conductivity_W_per_m_K": null}, "structure": {"cell": {"a": 5.56}, "sites": [["Li", "1a", 0, 0, 0], ["Co", "1b", 0.5, 0.5, 0.5], ["C", "4e", 0.3202, 0.3202, 0.3202], ["O", "4e", 0.1994, 0.1994, 0.1994]], "relaxed_in": "r²SCAN", "starting_structure": "a calculated one from the Materials Project"}, "ground_state": {"method": "r²SCAN", "program": "dft", "energy_above_hull_meV_per_atom": 338, "magnetic_order": "none"}, "notes_on_the_results": {"notes": ["The conductivity isn't settled, since at 600 K the calculated widths of its phonons are on average 95.0% of their frequencies, counting none as over 100%, and we trust this perturbation theory only up to 8%. Without four-phonon scattering, whose calculated rates are unsure once they are so high, the mean width would be 28.8%. The fitted force constants give no imaginary phonon.", "The solution itself came to 6.84 W/(m K), as a mean over directions. That and the figures below may be far off, and count as no values. In our tests, crystals that were too anharmonic mostly came out at 0.4 to 0.9 times their measured conductivities, but CuI at 4 times. The force constants were fitted to the forces in 68 randomly displaced supercells, with Born charges found by perturbation theory with r²SCAN.", "The heat capacity is 2.01 MJ/(m³ K). In displacements as large as classical thermal motion's, the cubic forces are 25% of the harmonic ones. The strongest bonds set that figure, which says little of a loosely held atom. Over all the modes, most of which carry little heat, the phonons' widths are on average 95.0% of their frequencies, and would be 28.8% without four-phonon scattering. Four-phonon collisions make 91% of the scattering of those that carry the heat.", "Half of the heat is carried by phonons below 70 cm⁻¹, and nine tenths below 621, in a spectrum that reaches 2068 and whose widest gap runs from 643 to 1901. Half is carried by free paths of over 0.01 nm, in modes that hold 8.4% of the heat capacity. Half is carried by phonons that are faster than 2.0 km/s, and half by those that live longer than 0.01 ps. These medians follow whichever modes still carry the heat, so more scattering can raise them.", "By frequency, in steps of 100 cm⁻¹ from zero, the shares of the heat are 62, 3, 0, 13, 1, 8 and 11%, with 1% above 700. By branch, counted from the lowest at each wavevector, the first 6 carry 4, 14, 5, 5, 7 and 22%, and the other 24 together 42%.", "These are the 8 modes with the largest shares of the heat on this mesh of 729 wavevectors, each with its number of equivalent wavevectors, its frequency, speed and lifetime, and their joint share: branch 6 at q = (1/9, 1/9, 0), ×12, 46 cm⁻¹, 4.2 km/s, 0.02 ps, 4.2%; branch 6 at q = (2/9, 1/9, 0), ×24, 66 cm⁻¹, 3.5 km/s, 0.01 ps, 3.4%; branch 2 at q = (2/9, 2/9, 1/9), ×24, 22 cm⁻¹, 3.1 km/s, 0.02 ps, 3.2%; branch 6 at q = (2/9, 1/9, 1/9), ×24, 70 cm⁻¹, 3.2 km/s, 0.01 ps, 2.7%; branch 6 at q = (1/9, 1/9, 1/9), ×8, 53 cm⁻¹, 4.0 km/s, 0.02 ps, 2.7%; branch 17 at q = (2/9, 1/9, 1/9), ×24, 395 cm⁻¹, 2.0 km/s, 0.02 ps, 1.8%; branch 6 at q = (4/9, 4/9, 2/9), ×24, 70 cm⁻¹, 2.9 km/s, 0.01 ps, 1.5%; branch 6 at q = (2/9, 0, 0), ×6, 56 cm⁻¹, 3.6 km/s, 0.02 ps, 1.4%. The modes nearest Γ also stand for the longer waves that the mesh misses, so their shares, and those of the lowest frequencies, depend on the mesh. The four-phonon rates are sampled at random, so the lifetime and share of a mode that is scattered mostly that way can be far off.", "It would be 3% higher without four-phonon scattering, the same with one isotope of each element, and the same by relaxation times, which treat every collision as resisting the flow. Tunnelling between modes gives 100% of it, or 6.8 W/(m K), which is left out of the shares of the heat above. In grains of 100 nm, whose walls scatter every phonon, it is 6.84 W/(m K), or 100% as much. That includes 6.8 W/(m K) of tunnelling, which was calculated again with the walls' scattering added to the modes' widths. Of the heat in those grains, tunnelling aside, half is carried below 70 cm⁻¹ and nine tenths below 621, and the lowest three branches carry 23%. Tunnelling isn't calculated again for the mean values without four-phonon scattering and with one isotope of each element, but is held at 6.8 W/(m K).", "By the fitted force constants, the lowest optical mode at Γ is 26 cm⁻¹, with 78% of its kinetic energy on O and 22% on C; and the lowest mode of the waves that double the cell, at X, is 13 cm⁻¹, moving the atoms mostly across the wavevector, with 51% of its kinetic energy on O, 25% on C and 22% on Co. Under 40 cm⁻¹ the fit can be off by tens of cm⁻¹, and can hide a weak instability. A mode can be low because its atoms are heavy, so these shares needn't show which atom is held most loosely.", "At 600 K its phonons are strongly damped. Heat then also shifts their frequencies, which is left out, and can change the value by a third or more. The widths and the four-phonon share may be too high, and the conductivity too low, since the crystal has stiff bonds, with phonons up to 2068 cm⁻¹, and where such bonds swing, as in a molecular ion, this method can overstate four-phonon scattering.", "In its harmonic spectrum, by frozen waves, a mode at Γ or on the zone's boundary is too soft, beside the calculation's noise, to be sure of its frequency or that it's real."]}, "run_times": {"this_property": ["Drawing of randomly displaced supercells: 1 s on 4 vCPUs (Intel Xeon).", "r²SCAN single point, 64 runs: from 10 s (30 atoms, 6 k-points) to 33 s (50 atoms, 4 k-points) on 4 vCPUs (Intel Xeon), summing to 24 min.", "r²SCAN single point, 8 runs: from 8 s (50 atoms, 9 k-points) to 21 s (50 atoms, 12 k-points) on 16 vCPUs, summing to 97 s.", "r²SCAN DFPT permittivity and Born charges with their ground state (10 atoms, 54 k-points, further k-points of its own for the field's response): 7 s on 4 vCPUs (AMD EPYC 9R45).", "phono3py and FourPhonon, phonon Boltzmann transport with three-phonon scattering and randomly sampled four-phonon processes, after a fit of force constants to given forces (10 atoms, 729 three-phonon q-points): 42 s on 16 vCPUs (AMD EPYC).", "Together these used 2.2 vCPU-hours."]}}